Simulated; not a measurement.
{"formula": "Hf3ZrS8", "space_group": "R-3m", "property": "point defect", "of": {"defect": "S vacancy", "site": ["S", "18h", 0.1653, 0.8347, 0.0868]}, "method": {"name": "r²SCAN+rVV10 supercell at one k-point, searched from several starting structures in PBEsol, corrected for its size, and set against HSE06's band edges", "program": "VASP 6.6.1, with our DFT code for the band edges and the permittivity, and pydefect 0.10.1 for the correction", "known_error": "Seven anion vacancies' levels were 0.6 eV from measured ones on average; formation energies were 0.5 eV off for Schottky and Frenkel pairs, nearly all in halides, and a like calculation of neutral oxygen vacancies was 0.8 eV off."}, "notes": ["The remaining notes are on the crystal's structure and ground state.", "The gap in r²SCAN+rVV10 is typically 20 to 30% too narrow, by our tests."], "caution": "Some of these results are doubtful; see the notes after them.", "structure": {"cell": {"a": 7.289, "c": 18.011}, "sites": [["Hf", "9d", 0.5, 0, 0.5], ["Zr", "3b", 0, 0, 0.5], ["S", "6c", 0, 0, 0.2463], ["S", "18h", 0.1653, 0.8347, 0.0868]], "relaxed_in": "r²SCAN+rVV10", "starting_structure": "a calculated one from the Alexandria database"}, "values": {"host_band_gap_eV": 1.7, "stable_charges": [2, 1, 0], "further_charges_may_be_stable": true, "transition_levels": [{"charges": "+2/+1", "above_valence_band_eV": 1.62, "below_conduction_band_eV": 0.09, "kind": "shallow donor"}, {"charges": "+1/0", "above_valence_band_eV": 1.68, "below_conduction_band_eV": 0.02, "kind": "shallow donor"}], "formation_energy_with_fermi_level_at_valence_band_top_eV": {"+2": -0.52, "+1": 1.09, "0": 2.77}, "formation_energy_with_fermi_level_in_mid_gap_eV": 1.18, "growth_for_these_energies": {"favours_the_defect": "most", "chemical_potentials_from_elements_at_0_K_eV": {"S": -1.3}, "in_equilibrium_with": ["the phases into which the crystal would decompose, in its place", "solid ZrS₂ from the Materials Project", "solid Zr₅S₈ (structure by analogy)"]}, "opposite_growth": {"chemical_potentials_from_elements_at_0_K_eV": {"S": -0.37}, "in_equilibrium_with": ["the phases into which the crystal would decompose, in its place", "solid ZrS₂ from the Materials Project", "solid ZrS₃ from the Materials Project"], "adds_to_formation_energy_eV": 0.93}}, "ground_state": {"method": "r²SCAN+rVV10", "program": "our DFT code", "energy_above_hull_meV_per_atom": 8, "magnetic_order": "none"}, "notes_on_the_results": {"notes": ["Charges from +2 to 0 were calculated, in a supercell of 48 atoms whose images lie 10.3 Å apart. There, at one mean-value k-point, away from Γ, VASP relaxed six defect structures with PBEsol, and then, with r²SCAN+rVV10, the best at each charge that the defect held. A relaxation stops, often at its first step in the second functional, once it is predicted to gain under 4 meV more in the first or 8 meV in the second, and that gain is counted. One that runs out of steps may have up to 50 meV left. The size correction (after Kumagai and Oba) uses a static permittivity of 5 to 38 by axis. Of two sites it is on the one that is lowest at a charge of +2, by 0.00 eV in PBEsol. Its other charges were started only there, and on another site its levels may differ.", "Aligned by the mean electrostatic potential, HSE06's valence-band top lies 0.31 eV below r²SCAN+rVV10's, and its conduction-band bottom 0.18 eV above r²SCAN+rVV10's, whose gap is 1.21 eV with the supercell's settings. These values leave out spin–orbit coupling, which hardly changes the ground state's gap. Unless it is said below, a deep level stays put while those edges move, so its depth changes by that edge's shift.", "The level (+2/+1) is shallow: no deeper state of its electron was found by a search that began in PBEsol, and a hydrogen-like model with a calculated band mass of 0.6 free-electron masses binds it by roughly 0.086 eV. The level (+1/0) is shallow: no deeper state of its electron was found by a search that began in PBEsol, and a hydrogen-like model with a calculated band mass of 0.6 free-electron masses binds it by roughly 0.022 eV.", "At a charge of +2, its 2 nearest Hf (at first 2.54 Å away) move about 0.35 Å outwards, and its nearest Zr (at first 2.56 Å away) moves about 0.35 Å outwards.", "These energies put the crystal 8 meV per atom above its competing phases of other formulas, which is within the functional's error, so it is taken as level with them, which narrows the chemical potentials' range or fixes them.", "No run was made at a negative charge, since the search stops where PBEsol shows no level of the defect's own for more electrons, so such a state isn't ruled out.", "With the Fermi level less than 0.26 eV above the valence-band top its energy is below zero, so it would form until it had pushed the Fermi level back."]}, "run_times": {"this_property": ["Our DFT code, r²SCAN single point, 2 runs (12 atoms): 9 s (50 k-points) and 12 s (5×5×5 k-mesh) on 4 vCPUs (AMD EPYC).", "Our DFT code, r²SCAN single point with band energies, 2 runs (12 atoms, 50 k-points): 11 s (bands at 11 k-points) and 16 s (bands at 33 k-points) on 4 vCPUs (AMD EPYC).", "Our DFT code, HSE06 single point with band energies (12 atoms, 4×4×4 k-mesh, bands at 1 k-point): 67 s on 16 vCPUs (AMD EPYC).", "Our DFT code, r²SCAN single point with band energies (12 atoms, 4×4×4 k-mesh, bands at 4 k-points): 7 s on 4 vCPUs (AMD EPYC).", "Our DFT code, r²SCAN DFPT Γ-point phonons, permittivity and Born charges with their ground state (12 atoms, 108 k-points, 6×6×6 k-mesh for the density and further k-points of its own for the field's response): 78 s on 16 vCPUs (AMD EPYC).", "pydefect, finite-size charge corrections, 5 runs: 2 to 3 s each on 4 vCPUs, summing to 11 s.", "Its runs, timed or not, include those on the perfect crystal, and any on an element, but not those behind its hull of competing phases."]}}